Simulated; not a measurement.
{"material": "amorphous SiO₂/largely crystalline HfO₂ with an oxide layer of 75% Ge and 25% Zr", "family": "dipole layers between amorphous silica and largely crystalline hafnia", "design": {"dopant": "Zr", "codopant": "Ge", "share": 75}, "added_cations_1e14_per_cm2": {"Ge": 5.44, "Zr": 1.81}, "method": "Learned potentials made this structure. NEP89 quenched the two films, and PET-MAD relaxed them, and then, with every mass set to 25 u, melted the middle of the stack at 5000 K, held it at 3200 K for 4.5 ps, cooled it to 1400 K in 9 ps and then to 100 K, and relaxed it. r²SCAN at 500 eV (PAW, Γ point, dipole correction) then relaxed it for up to 12 steps, towards 0.12 eV/Å. Atoms tagged 0 stayed where the potentials put them, and those tagged 2 moved as one body. The undoped stacks' and crystalline oxides' values were calculated beforehand in the DFT code, with the same PAW files. A threshold shift is the vacuum step of a blank, which is the same stack with a layer of HfO₂, less this stack's.", "check_against_measurements": "This method missed its check: for six elements, differences between mean shifts were 0.32 V off, where 0.25 was allowed and predicting no change gives 0.44. That supports a large change's direction, and not its size. The other quantities are unchecked. No measured shift was compared for Ge. No measured shift was compared for Zr.", "limits": "There is no silicon channel, gate metal or fixed charge, and the layer was put at the interface by hand. The potentials have no explicit long-range electrostatics. PET-MAD's energies favour large dipoles more than r²SCAN's do, so it probably exaggerates differences between layers. The slab's free faces can set its gap. The melt's height is fixed by an assumed volume for each oxide, which the added thickness mostly repeats.", "note": "This is one small glass. Its step scatters from glass to glass by 0.6 to 1.2 V, depending on the layer, so only the mean of many is a prediction. A state's shares are as the DFT code divides it among the atoms, and another division would give other shares.", "zero_of_the_shifts": "The blank only adds HfO₂ to HfO₂, which should shift nothing, yet its vacuum step lies 0.26 ± 0.05 V from that of the stack with no layer, for an unknown cause. So the zero of these shifts is unsure by about that much, and those from the blank were mostly more negative than the measured ones. This layer's mean shift is negative from the blank and positive from the stack with no layer, so the calculation doesn't show which way it moves a threshold.", "threshold_shift_of_all_cells_V": {"mean": -0.076, "standard_error": 0.07, "cells": 124, "mean_from_the_stack_with_no_layer": 0.179}, "r2SCAN": {"vacuum_step_hafnia_less_silica_eV": -2.811, "slab_gap_eV": 3.448, "highest_filled_state_shares": {"O": 0.96, "Si": 0.03, "Hf": 0.0, "Ge": 0.0, "Zr": 0.0}, "lowest_empty_state_shares": {"O": 0.47, "Si": 0.0, "Hf": 0.41, "Ge": 0.09, "Zr": 0.03}, "threshold_shift_V": 1.31, "largest_force_left_eV_per_angstrom": 0.109, "dopants": {"Ge": {"effective_coordination_number": 4.06, "oxygen_bond_angstrom": 1.762, "share_of_its_oxygens_on_Si": 0.27, "share_of_its_oxygens_on_Hf": 0.5}, "Zr": {"effective_coordination_number": 4.85, "oxygen_bond_angstrom": 2.066, "share_of_its_oxygens_on_Si": 0.1, "share_of_its_oxygens_on_Hf": 0.6}}, "Si_O_Si_bridges": 42, "oxygens_on_one_Si": 12, "O_O_bonds": 0}, "structure_from_the_learned_potentials": {"cell_angstrom": [10.5, 10.5, 29.0], "elements": "O Si O O O O Si O O O Si O O O Si O O Si O Si O Si O O O Si O Si Si O Si Si O O O O Si O O O O O Si O O O O O Si Si Si Si O O O O O O O O Si O O Si Si Si O O Si O Si O O Hf O Hf Hf Hf Hf O Hf O Hf Hf O O Hf O Hf O Hf O Hf O O Hf O O O Hf O Hf O O O O O O O O O O Hf O O O O O O O O O O O Hf Hf Hf O Hf O O Hf O O O O Hf O Hf O Hf O O O O O Ge Ge O Ge Zr O Ge O Zr O Ge O Ge O O O O O O O O O", "tags": "010100001001101001000101011101000010001111011110110101011011111010010011112211221221121212112222111112212221122121222111122212211112121112222121111111111111111111111111", "positions_angstrom": [[2.121, 7.28, 5.06], [6.584, 9.608, 9.372], [10.264, 1.556, 7.796], [2.372, 10.04, 14.4], [2.691, 8.242, 7.55], [8.355, 8.876, 6.615], [4.831, 10.38, 5.944], [0.05, 10.174, 5.835], [5.714, 1.64, 10.949], [6.27, 8.581, 8.183], [0.687, 0.964, 6.572], [4.836, 7.953, 13.2], [1.414, 2.322, 9.699], [10.127, 7.461, 5.432], [3.306, 7.416, 13.133], [0.096, 8.623, 7.847], [5.405, 4.219, 6.21], [5.867, 4.788, 9.713], [1.073, 3.748, 7.4], [0.381, 2.865, 8.555], [3.674, 9.359, 5.366], [9.214, 3.228, 10.778], [3.021, 3.514, 5.537], [8.03, 0.49, 12.238], [0.8, 4.905, 5.077], [3.873, 3.207, 14.55], [8.258, 4.173, 11.628], [2.759, 0.607, 13.27], [0.868, 6.426, 5.644], [3.018, 1.908, 14.205], [1.425, 3.586, 5.825], [3.498, 0.993, 8.167], [4.831, 1.484, 5.47], [4.603, 10.494, 7.537], [6.553, 3.4, 9.217], [6.742, 6.724, 6.453], [9.913, 8.779, 6.385], [4.023, 2.496, 7.769], [3.51, 0.773, 9.77], [2.441, 3.565, 11.77], [2.267, 8.266, 12.279], [9.213, 6.614, 11.256], [6.857, 8.356, 6.697], [4.642, 4.466, 10.698], [3.306, 5.939, 12.463], [9.833, 3.799, 9.372], [6.856, 5.88, 10.358], [1.055, 6.288, 7.263], [3.751, 4.471, 12.012], [7.923, 5.753, 11.576], [1.317, 7.613, 8.153], [8.422, 9.475, 11.739], [0.813, 2.128, 5.422], [10.004, 9.242, 11.773], [2.126, 0.716, 7.314], [4.088, 0.243, 12.415], [1.694, 1.031, 12.124], [6.137, 9.443, 5.701], [8.374, 1.947, 10.298], [1.309, 7.318, 9.722], [4.629, 0.423, 10.914], [10.416, 2.823, 11.772], [4.585, 3.829, 13.252], [5.452, 5.758, 6.824], [6.847, 1.924, 9.806], [3.242, 7.932, 6.032], [4.287, 6.706, 6.217], [5.357, 9.563, 10.436], [4.372, 2.923, 6.226], [5.309, 5.519, 8.43], [1.41, 2.408, 11.33], [7.907, 9.239, 10.223], [6.271, 1.468, 19.62], [0.746, 6.236, 18.345], [2.628, 3.421, 21.918], [4.379, 4.836, 22.404], [6.096, 7.939, 19.836], [9.81, 3.449, 19.863], [4.378, 10.083, 22.418], [6.133, 5.948, 22.124], [7.768, 0.432, 18.63], [9.627, 3.418, 21.922], [0.878, 4.833, 22.404], [2.634, 8.508, 19.726], [0.339, 6.5, 13.324], [2.628, 0.696, 22.122], [9.558, 8.466, 19.883], [4.377, 8.709, 23.89], [0.572, 0.578, 18.778], [7.874, 3.46, 23.877], [4.523, 0.482, 18.53], [1.973, 4.463, 17.883], [9.629, 2.167, 23.506], [2.628, 8.67, 21.934], [4.375, 3.464, 23.875], [0.879, 10.081, 22.418], [7.756, 2.655, 14.414], [8.025, 7.116, 20.323], [9.226, 1.654, 19.37], [0.486, 7.568, 11.531], [4.218, 7.348, 19.781], [7.88, 4.833, 22.408], [0.878, 6.268, 23.935], [7.885, 9.75, 20.315], [4.379, 1.024, 23.934], [6.126, 3.423, 21.92], [6.126, 8.671, 21.934], [0.926, 4.776, 20.22], [7.859, 4.399, 20.215], [0.879, 1.023, 23.936], [0.881, 3.462, 23.875], [2.055, 7.73, 17.818], [2.629, 7.414, 23.514], [4.399, 4.52, 20.25], [7.884, 6.267, 23.938], [9.628, 0.69, 22.127], [6.13, 0.696, 22.124], [6.814, 0.231, 14.853], [0.682, 5.806, 16.137], [4.936, 2.907, 15.69], [0.792, 9.856, 20.321], [9.63, 5.946, 22.12], [9.627, 8.667, 21.933], [4.378, 6.269, 23.934], [6.029, 3.439, 19.614], [7.877, 10.081, 22.42], [6.129, 2.171, 23.505], [0.874, 7.371, 20.01], [2.664, 3.648, 19.705], [6.477, 6.252, 18.595], [4.393, 9.88, 20.188], [2.629, 2.172, 23.504], [6.47, 9.148, 18.21], [2.627, 5.948, 22.119], [6.539, 7.722, 15.275], [0.882, 0.604, 16.712], [6.773, 2.462, 16.159], [7.879, 1.022, 23.94], [9.63, 7.414, 23.514], [0.879, 8.709, 23.89], [6.13, 7.416, 23.515], [0.446, 8.425, 15.676], [7.874, 8.708, 23.891], [6.789, 3.57, 17.801], [7.066, 5.974, 12.967], [1.12, 2.308, 19.608], [1.467, 4.219, 16.18], [8.145, 5.899, 18.921], [2.779, 4.304, 15.096], [6.496, 7.5, 13.538], [6.055, 9.404, 16.144], [9.734, 0.708, 14.358], [0.947, 7.022, 14.804], [7.618, 8.603, 12.836], [2.114, 9.372, 16.242], [4.188, 9.718, 16.666], [8.053, 1.034, 13.85], [6.155, 0.84, 17.242], [10.082, 1.457, 15.864], [9.538, 9.802, 18.338], [9.501, 4.753, 18.364], [2.731, 7.33, 14.724], [0.188, 3.1, 15.903], [6.776, 0.642, 8.812], [2.494, 10.261, 18.431], [8.608, 1.42, 16.83], [3.937, 2.35, 18.834], [9.406, 7.134, 18.26]]}, "structure_after_r2SCAN": {"cell_angstrom": [10.5, 10.5, 29.0], "elements": "O Si O O O O Si O O O Si O O O Si O O Si O Si O Si O O O Si O Si Si O Si Si O O O O Si O O O O O Si O O O O O Si Si Si Si O O O O O O O O Si O O Si Si Si O O Si O Si O O Hf O Hf Hf Hf Hf O Hf O Hf Hf O O Hf O Hf O Hf O Hf O O Hf O O O Hf O Hf O O O O O O O O O O Hf O O O O O O O O O O O Hf Hf Hf O Hf O O Hf O O O O Hf O Hf O Hf O O O O O Ge Ge O Ge Zr O Ge O Zr O Ge O Ge O O O O O O O O O", "tags": "010100001001101001000101011101000010001111011110110101011011111010010011112211221221121212112222111112212221122121222111122212211112121112222121111111111111111111111111", "positions_angstrom": [[2.121, 7.28, 5.06], [6.629, 9.619, 9.35], [10.264, 1.556, 7.796], [2.606, 10.002, 14.438], [2.691, 8.242, 7.55], [8.355, 8.876, 6.615], [4.831, 10.38, 5.944], [0.05, 10.174, 5.835], [5.791, 1.639, 10.915], [6.27, 8.581, 8.183], [0.687, 0.964, 6.572], [4.956, 7.898, 13.096], [1.422, 2.299, 9.696], [10.127, 7.461, 5.432], [3.445, 7.326, 13.124], [0.096, 8.623, 7.847], [5.405, 4.219, 6.21], [5.94, 4.785, 9.68], [1.073, 3.748, 7.4], [0.381, 2.865, 8.555], [3.674, 9.359, 5.366], [9.267, 3.168, 10.796], [3.021, 3.514, 5.537], [8.294, 0.501, 12.3], [0.8, 4.905, 5.077], [4.167, 3.06, 14.562], [8.302, 4.089, 11.664], [2.869, 0.604, 13.288], [0.868, 6.426, 5.644], [3.098, 1.907, 14.246], [1.425, 3.586, 5.825], [3.498, 0.993, 8.167], [4.831, 1.484, 5.47], [4.603, 10.494, 7.537], [6.625, 3.398, 9.174], [6.742, 6.724, 6.453], [9.913, 8.779, 6.385], [4.023, 2.496, 7.769], [3.54, 0.782, 9.78], [2.558, 3.476, 11.755], [2.38, 8.155, 12.29], [9.34, 6.504, 11.308], [6.857, 8.356, 6.697], [4.751, 4.472, 10.712], [3.407, 5.798, 12.586], [9.855, 3.795, 9.404], [6.984, 5.836, 10.319], [1.055, 6.288, 7.263], [3.874, 4.367, 12.027], [8.014, 5.673, 11.563], [1.317, 7.613, 8.153], [8.536, 9.484, 11.704], [0.813, 2.128, 5.422], [10.108, 9.179, 11.725], [2.126, 0.716, 7.314], [4.186, 0.28, 12.412], [1.761, 0.997, 12.17], [6.137, 9.443, 5.701], [8.428, 1.899, 10.283], [1.327, 7.305, 9.726], [4.69, 0.438, 10.89], [10.483, 2.779, 11.784], [4.76, 3.671, 13.205], [5.452, 5.758, 6.824], [6.909, 1.921, 9.76], [3.242, 7.932, 6.032], [4.287, 6.706, 6.217], [5.413, 9.575, 10.426], [4.372, 2.923, 6.226], [5.309, 5.519, 8.43], [1.477, 2.356, 11.325], [7.967, 9.288, 10.208], [6.712, 1.389, 19.725], [1.169, 6.178, 18.417], [3.06, 3.313, 22.017], [4.811, 4.727, 22.503], [6.542, 7.87, 19.922], [10.25, 3.356, 19.961], [4.81, 9.974, 22.516], [6.565, 5.839, 22.223], [8.191, 0.357, 18.716], [10.059, 3.309, 22.021], [1.31, 4.724, 22.503], [3.067, 8.423, 19.797], [0.427, 6.532, 13.452], [3.06, 0.587, 22.22], [9.989, 8.379, 19.975], [4.809, 8.6, 23.988], [0.999, 0.494, 18.874], [8.306, 3.352, 23.976], [4.928, 0.405, 18.605], [2.364, 4.399, 17.988], [10.061, 2.058, 23.605], [3.06, 8.561, 22.033], [4.807, 3.355, 23.974], [1.311, 9.973, 22.516], [8.19, 2.606, 14.509], [8.462, 7.014, 20.441], [9.664, 1.56, 19.472], [0.573, 7.504, 11.554], [4.662, 7.285, 19.889], [8.312, 4.725, 22.506], [1.31, 6.159, 24.034], [8.296, 9.646, 20.405], [4.811, 0.916, 24.033], [6.558, 3.315, 22.019], [6.558, 8.562, 22.033], [1.351, 4.683, 20.337], [8.277, 4.299, 20.306], [1.311, 0.915, 24.035], [1.313, 3.353, 23.974], [2.509, 7.636, 17.911], [3.061, 7.306, 23.612], [4.818, 4.428, 20.356], [8.316, 6.159, 24.037], [10.06, 0.582, 22.225], [6.562, 0.587, 22.223], [7.307, 0.181, 15.0], [1.067, 5.732, 16.222], [5.31, 2.588, 15.571], [1.226, 9.772, 20.42], [10.062, 5.837, 22.219], [10.059, 8.558, 22.032], [4.81, 6.16, 24.032], [6.438, 3.345, 19.677], [8.309, 9.972, 22.518], [6.561, 2.063, 23.604], [1.306, 7.284, 20.093], [3.084, 3.577, 19.793], [6.91, 6.179, 18.695], [4.828, 9.807, 20.275], [3.061, 2.063, 23.602], [6.918, 9.043, 18.276], [3.059, 5.839, 22.218], [6.669, 7.682, 15.201], [1.293, 0.529, 16.804], [7.144, 2.341, 16.192], [8.311, 0.914, 24.038], [10.062, 7.305, 23.612], [1.311, 8.6, 23.988], [6.562, 7.308, 23.614], [0.771, 8.361, 15.874], [8.306, 8.599, 23.99], [7.106, 3.469, 17.839], [7.163, 5.947, 12.944], [1.552, 2.227, 19.699], [1.883, 4.161, 16.271], [8.574, 5.806, 19.032], [3.281, 4.235, 15.304], [6.605, 7.488, 13.462], [6.466, 9.32, 16.226], [10.158, 0.658, 14.432], [1.165, 6.986, 14.893], [7.708, 8.622, 12.794], [2.499, 9.29, 16.269], [4.589, 9.685, 16.713], [8.485, 0.993, 13.914], [6.567, 0.751, 17.352], [10.495, 1.392, 15.954], [9.97, 9.719, 18.446], [9.917, 4.663, 18.47], [2.946, 7.301, 14.746], [0.61, 3.033, 16.02], [6.813, 0.643, 8.766], [2.915, 10.169, 18.521], [9.028, 1.357, 16.934], [4.36, 2.27, 18.93], [9.824, 7.055, 18.361]]}, "run_times": ["melt and quench of 2 cells with the learned potential PET-MAD, 64 runs (168 atoms): 2,061 to 5,232 s each on 4 vCPUs (AMD EPYC, Intel Xeon).", "r²SCAN relaxation, 128 runs (168 atoms): 105 to 713 s each on 16 vCPUs (AMD EPYC, Intel Xeon).", "HSE06 single point, 3 runs (168 atoms): 410 to 518 s each on 16 vCPUs (AMD EPYC)."]}